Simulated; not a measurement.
{"formula": "Ba6RhAu3", "space_group": "P2_1/c", "property": "electric field gradients and quadrupole couplings", "method": {"name": "r²SCAN", "program": "dft", "known_error": "These runs use's own PAW data, which differ from the ground state's."}, "notes": ["The gradients are for atoms at rest. Vzz is the tensor's principal value of largest size. A coupling is the size of eQVzz/h, for the isotope's tabulated quadrupole moment Q (Stone, IAEA, INDC(NDS)-0833, 2021). A site's number counts its element's sites in the structure's order.", "Spin–orbit coupling is left out, which can move the gradients at and beside Au. In our tests it moved some heavy elements' by next to nothing, and Bi's in Bi₂Se₃ by over half."], "caution": "Some of these results are doubtful; see the notes after them.", "values": {"sites": {"Ba1": {"Vzz_1e21_V_per_m2": 4.96, "asymmetry": 0.81, "isotope": "137Ba", "quadrupole_coupling_size_MHz": 28.3, "highest_NQR_line_MHz": 15.6}, "Ba2": {"Vzz_1e21_V_per_m2": -5.45, "asymmetry": 0.84, "isotope": "137Ba", "quadrupole_coupling_size_MHz": 31.1, "highest_NQR_line_MHz": 17.3}, "Ba3": {"Vzz_1e21_V_per_m2": -4.5, "asymmetry": 0.47, "isotope": "137Ba", "quadrupole_coupling_size_MHz": 25.7, "highest_NQR_line_MHz": 13.3}, "Rh": {"Vzz_1e21_V_per_m2": -1.67, "asymmetry": 0.43}, "Au1": {"Vzz_1e21_V_per_m2": -8.95, "asymmetry": 0.71, "Vzz_axis": "at 84° to its shortest bond (to Ba)", "isotope": "197Au", "quadrupole_coupling_size_MHz": 118, "highest_NQR_line_MHz": 64.0}, "Au2": {"Vzz_1e21_V_per_m2": -9.47, "asymmetry": 0.77, "Vzz_axis": "at 82° to its shortest bond (to Ba)", "isotope": "197Au", "quadrupole_coupling_size_MHz": 125, "highest_NQR_line_MHz": 68.6}}}, "structure": {"cell": {"a": 7.927, "b": 8.614, "c": 13.699, "beta": 121.97}, "sites": [["Ba", "4e", 0.0893, 0.0559, 0.2412], ["Ba", "4e", 0.2473, 0.6941, 0.0797], ["Ba", "4e", 0.3723, 0.1718, 0.0628], ["Rh", "2a", 0, 0, 0], ["Au", "2d", 0.5, 0, 0.5], ["Au", "4e", 0.3133, 0.1056, 0.7678]], "relaxed_in": "r²SCAN", "starting_structure": "a calculated one from the Alexandria database"}, "ground_state": {"method": "r²SCAN", "program": "dft", "energy_above_hull_meV_per_atom": 18, "magnetic_order": "none"}, "notes_on_the_results": {"notes": ["By Löwdin's projections in the DFT code, Au1's d orbitals hold 9.71 electrons, and dxy + dx²−y² − (dxz + dyz)/2 − dz² is −0.01, with z along the axis of Vzz; Au2's d orbitals hold 9.74 electrons, and dxy + dx²−y² − (dxz + dyz)/2 − dz² is −0.01, with z along the axis of Vzz. These counts move charge from anions to cations, so they compare only between sites with like neighbours, and to about 0.03 electron. A positive imbalance makes Vzz more positive, but uneven p orbitals, which aren't counted, often outweigh it.", "The gradient at Au1 and Au2 is less sure than the known error says. Those of linear gold(I) were 11 to 38% too small, and those of square-planar gold(III) up to 1.9 mm/s off, most of all where the measured one is near zero.", "At Ba1, Ba2, Ba3 and Rh, a coarser mesh of k-points may change the gradient by up to a quarter, or by 0.04 × 10²¹ V/m² where it is small.", "Where the asymmetry is near 1, Vzz's sign and axis say little."]}, "run_times": {"this_property": ["r²SCAN single point with electric field gradients (20 atoms, 252 k-points): 2.0 min on 16 vCPUs (Intel Xeon).", "r²SCAN single point with electric field gradients on a coarser k-mesh as a check (20 atoms, 120 k-points): 1.9 min on 4 vCPUs (Intel Xeon).", "r²SCAN single point (20 atoms, 120 k-points): 76 s on 16 vCPUs (Intel Xeon).", "Together these used 60 vCPU-minutes."]}}